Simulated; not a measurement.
{"formula": "PbNiF6", "space_group": "R-3", "property": "Bader charges", "method": {"name": "r²SCAN+U (U = 2.4 eV on Ni), with Bader's analysis of the density", "program": "our DFT code", "known_error": "In our tests on over 100 crystals, our DFT code's and VASP's mean charges of an element differed by 0.01 e in the median, and by about 0.3 e at most, in perchlorates, where our DFT code's match a calculation with all the electrons."}, "notes": ["A Bader charge is not an oxidation state: in a salt it's usually smaller, and in an alloy it also counts how the atoms share the space.", "Our own script averages the atoms' charges, and gives any maximum of the density on a bond between two like atoms of a non-metal or metalloid to those atoms.", "The values leave out spin–orbit coupling.", "The remaining notes are on the crystal's structure and ground state.", "In our tests on five chlorides and bromides, the gap in r²SCAN with a U was up to 1.5 eV too narrow. We have tested no fluoride, whose gap may be several eV too narrow.", "r²SCAN+U can choose the wrong magnetic order, or give one to a crystal that really has none."], "structure": {"cell": {"a": 5.115, "c": 14.218}, "sites": [["Pb", "3a", 0, 0, 0], ["Ni", "3b", 0, 0, 0.5], ["F", "18f", 0.0096, 0.3573, 0.2485]], "relaxed_in": "r²SCAN+U (U = 2.4 eV on Ni)", "starting_structure": "a measured one from the Crystallography Open Database"}, "values": {"mean_charges_e": {"Pb": 2.53, "Ni": 1.55, "F": -0.68}, "mean_basin_volumes_Å3": {"Pb": 12.9, "Ni": 8.6, "F": 14.3}}, "ground_state": {"method": "r²SCAN+U", "program": "our DFT code", "energy_above_hull_meV_per_atom": 0, "magnetic_order": "antiferromagnetic"}, "run_times": {"this_property": ["Our DFT code, r²SCAN+U single point with Bader charges (16 atoms, 216 k-points, spin-polarised): 56 s on 16 vCPUs (AMD EPYC)."]}}